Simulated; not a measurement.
{"formula": "Sr4Pt3Ga", "space_group": "Pmm2", "property": "electric field gradients and quadrupole couplings", "method": {"name": "r²SCAN", "program": "dft", "known_error": "These runs use's own PAW data, which differ from the ground state's."}, "notes": ["The gradients are for atoms at rest. Vzz is the tensor's principal value of largest size. A coupling is the size of eQVzz/h, for the isotope's tabulated quadrupole moment Q (Stone, IAEA, INDC(NDS)-0833, 2021). A site's number counts its element's sites in the structure's order.", "Spin–orbit coupling is left out, which can move the gradients at and beside Pt. In our tests it moved some heavy elements' by next to nothing, and Bi's in Bi₂Se₃ by over half."], "caution": "Some of these results are doubtful; see the notes after them.", "values": {"sites": {"Sr1": {"Vzz_1e21_V_per_m2": -3.85, "asymmetry": 0.75, "isotope": "87Sr", "quadrupole_coupling_size_MHz": 28.4, "highest_NQR_line_MHz": 4.51}, "Sr2": {"Vzz_1e21_V_per_m2": 4.24, "asymmetry": 0.32, "isotope": "87Sr", "quadrupole_coupling_size_MHz": 31.3, "highest_NQR_line_MHz": 5.17}, "Sr3": {"Vzz_1e21_V_per_m2": -4.83, "asymmetry": 0.72, "isotope": "87Sr", "quadrupole_coupling_size_MHz": 35.6, "highest_NQR_line_MHz": 5.68}, "Sr4": {"Vzz_1e21_V_per_m2": -4.9, "asymmetry": 0.97, "isotope": "87Sr", "quadrupole_coupling_size_MHz": 36.1, "highest_NQR_line_MHz": 5.53}, "Pt1": {"Vzz_1e21_V_per_m2": 17.9, "asymmetry": 0.22, "Vzz_axis": "along a"}, "Pt2": {"Vzz_1e21_V_per_m2": 18.1, "asymmetry": 0.52, "Vzz_axis": "along a"}, "Pt3": {"Vzz_1e21_V_per_m2": -23.4, "asymmetry": 0.48, "Vzz_axis": "along b"}, "Ga": {"Vzz_1e21_V_per_m2": 7.94, "asymmetry": 0.37, "isotope": "69Ga", "quadrupole_coupling_size_MHz": 32.8, "highest_NQR_line_MHz": 16.8}}}, "structure": {"cell": {"a": 4.379, "b": 4.45, "c": 11.388}, "sites": [["Sr", "1a", 0, 0, 0], ["Sr", "1b", 0, 0.5, 0.303], ["Sr", "1c", 0.5, 0, 0.5133], ["Sr", "1d", 0.5, 0.5, 0.7776], ["Pt", "1a", 0, 0, 0.7226], ["Pt", "1b", 0, 0.5, 0.5739], ["Pt", "1c", 0.5, 0, 0.1996], ["Ga", "1d", 0.5, 0.5, 0.0983]], "relaxed_in": "r²SCAN", "starting_structure": "a calculated one from the Alexandria database"}, "ground_state": {"method": "r²SCAN", "program": "dft", "energy_above_hull_meV_per_atom": 45, "magnetic_order": "none"}, "notes_on_the_results": {"notes": ["By Löwdin's projections in the DFT code, Pt1's d orbitals hold 9.21 electrons, and dxy + dx²−y² − (dxz + dyz)/2 − dz² is −0.03, with z along the axis of Vzz; Pt2's d orbitals hold 9.20 electrons, and dxy + dx²−y² − (dxz + dyz)/2 − dz² is −0.03, with z along the axis of Vzz; Pt3's d orbitals hold 9.13 electrons, and dxy + dx²−y² − (dxz + dyz)/2 − dz² is +0.14, with z along the axis of Vzz. These counts move charge from anions to cations, so they compare only between sites with like neighbours, and to about 0.03 electron. A positive imbalance makes Vzz more positive, but uneven p orbitals, which aren't counted, often outweigh it.", "The gradient at Pt1, Pt2 and Pt3 is what is left of large parts that cancel.", "At Sr1, Sr2, Sr3, Sr4 and Ga, a coarser mesh of k-points may change the gradient by up to a quarter, or by 0.04 × 10²¹ V/m² where it is small.", "We haven't compared a gradient at Pt1, Pt2 and Pt3 with measurement, so the known error doesn't cover it.", "Where the asymmetry is near 1, Vzz's sign and axis say little."]}, "run_times": {"this_property": ["r²SCAN single point with electric field gradients (8 atoms, 1,690 k-points): 3.4 min on 4 vCPUs (Intel Xeon).", "r²SCAN single point with electric field gradients on a coarser k-mesh as a check (8 atoms, 800 k-points): 1.9 min on 4 vCPUs (Intel Xeon).", "r²SCAN single point (8 atoms, 384 k-points): 52 s on 4 vCPUs (AMD EPYC).", "Together these used 25 vCPU-minutes."]}}